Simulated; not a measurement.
{"formula": "Pd3AgS", "space_group": "Pma2", "property": "plasma frequency and Fermi velocity", "method": {"name": "r²SCAN", "program": "The DFT code and BoltzTraP2 26.3.1", "known_error": "In our tests on 28 metals, its plasma frequencies missed the measured ones by 13% in the median and were mostly too high, most of all in the magnets Fe and FeSn, at 1.7 and 2.6 times the measured."}, "notes": ["BoltzTraP2 interpolated the bands from 520 irreducible k-points. The sums over the Fermi surface are at 300 K, without spin–orbit coupling. The plasma frequency is Drude's, unscreened. All electrons are taken to have one mean free path λ, which isn't calculated. Correlations that make electrons heavier are left out."], "caution": "The crystal's structure or ground state is in some doubt; see the notes after the results.", "values": {"plasma_frequency_eV": 3.21, "rms_fermi_velocity_1e5_m_per_s": 3.84, "resistivity_times_mean_free_path_1e-16_ohm_m2": 19.9, "lowest_plasma_frequency_eV": 2.84, "highest_plasma_frequency_eV": 3.45, "resistivity_times_mean_free_path_along_best_axis_1e-16_ohm_m2": 17.3, "resistivity_times_mean_free_path_along_worst_axis_1e-16_ohm_m2": 26.7}, "structure": {"cell": {"a": 5.723, "b": 6.801, "c": 4.501}, "sites": [["Pd", "2a", 0, 0, 0], ["Pd", "2b", 0, 0.5, 0.1973], ["Pd", "2c", 0.25, 0.2112, 0.5086], ["Ag", "2c", 0.25, 0.7998, 0.5079], ["S", "2c", 0.25, 0.2706, 1.0027]], "relaxed_in": "r²SCAN", "starting_structure": "a calculated one from the Alexandria database"}, "ground_state": {"method": "r²SCAN", "program": "dft", "energy_above_hull_meV_per_atom": 65, "magnetic_order": "none"}, "notes_on_the_results": {"notes": ["The plasma frequency is 3.45 eV along a, 3.31 along c and 2.84 along b, with a root mean square of 3.21. On their own k-mesh, these sums have 0.47 states per eV and atom at the Fermi level.", "The resistivity times λ is 17.3 × 10⁻¹⁶ Ω m² along a, 18.0 along c and 26.7 along b, with a harmonic mean of 19.9.", "The remaining notes are on the crystal's structure and ground state.", "The crystal lies 65 meV per atom above another structure of this formula, one built by analogy with a form of Pd₃AgSe, in space group Pa-3."]}, "run_times": {"this_property": ["r²SCAN single point with band energies (10 atoms, 240 k-points, bands at 84 k-points): 61 s on 4 vCPUs (Intel Xeon).", "r²SCAN single point with band energies, 4 runs (10 atoms, 240 k-points): from 17 s (bands at 200 k-points) to 18 s (bands at 320 k-points) on 16 vCPUs (AMD EPYC), summing to 69 s.", "BoltzTraP2, band interpolation and Boltzmann transport, 3 runs (10 atoms): from 3 s (4 bands, 84 irreducible k-points) to 4 s (5 bands, 520 irreducible k-points) on 4 vCPUs (AMD EPYC), summing to 10 s.", "Together these used 23 vCPU-minutes."]}}